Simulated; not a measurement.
{"formula": "FrCu2Cl6", "space_group": "C2/m", "property": "altermagnetism and spin splitting", "method": {"name": "r²SCAN+rVV10", "program": "dft", "known_error": "Its classing of a given order agreed with a second analysis for all 137 antiferromagnets in our tests, so it is as sure as the calculated order and structure."}, "notes": ["These values belong to the calculated collinear order, which may well not be the real one, and another order would have others.", "The values leave out spin–orbit coupling.", "The remaining notes are on the crystal's structure and ground state.", "Nearly all the compounds of Fr from which the hull is built are copies of like elements' compounds, so a missing competing phase is likelier than usual.", "r²SCAN binds monovalent Cu in halides too weakly against divalent Cu and the metal, by 0.3 to 0.5 eV for each Cu atom in our tests against measurement. So it makes the real CuCl, CuBr and CuI unstable, and halides with less Cu too stable.", "r²SCAN+rVV10 can choose the wrong magnetic order, or give one to a crystal that really has none."], "caution": "The crystal's structure or ground state is in some doubt; see the notes after the results.", "values": {"is_altermagnet": false, "largest_spin_moment_within_a_sphere_μB": 0.29}, "structure": {"cell": {"a": 10.344, "b": 5.895, "c": 7.585, "beta": 97.63}, "sites": [["Fr", "2a", 0, 0, 0], ["Cu", "4i", 0.357, 0, 0.5786], ["Cl", "4i", 0.1532, 0, 0.4535], ["Cl", "4i", 0.4296, 0, 0.3127], ["Cl", "4i", 0.3112, 0, 0.8516]], "relaxed_in": "r²SCAN+rVV10", "starting_structure": "a guess, made by putting other elements into another crystal's structure, with its cell estimated from like compounds, by learned potentials and a fit to DFT's volumes"}, "ground_state": {"method": "r²SCAN+rVV10", "program": "dft", "energy_above_hull_meV_per_atom": 10, "magnetic_order": "antiferromagnetic"}, "notes_on_the_results": {"notes": ["In the calculated order, spins are parallel out to 5.95 Å, and opposed in all of the Cu–Cu pairs at 6.68 Å and in none at 6.77 Å. The real crystal's pattern can be another.", "It isn't an altermagnet, since a translation takes one spin's atoms to the other's, which makes the two spins' bands the same at every k-point. None of the orders that were searched is one.", "The remaining notes are on the crystal's structure and ground state.", "The crystal's relaxation moved far from the starting structure.", "In r²SCAN+rVV10, a gap as narrow as this crystal's is often half the real one, or less."]}}